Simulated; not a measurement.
{"formula": "NaIr4S8", "space_group": "Cm", "property": "electric field gradients and quadrupole couplings", "method": {"name": "r²SCAN", "program": "dft", "known_error": "These runs use's own PAW data, which differ from the ground state's."}, "notes": ["The gradients are for atoms at rest. Vzz is the tensor's principal value of largest size. A coupling is the size of eQVzz/h, for the isotope's tabulated quadrupole moment Q (Stone, IAEA, INDC(NDS)-0833, 2021). A site's number counts its element's sites in the structure's order.", "Spin–orbit coupling is left out, which can move the gradients at and beside Ir. In our tests it moved some heavy elements' by next to nothing, and Bi's in Bi₂Se₃ by over half."], "caution": "Some of these results are doubtful; see the notes after them.", "values": {"sites": {"Na": {"Vzz_1e21_V_per_m2": -1.4, "asymmetry": 0.21, "isotope": "23Na", "quadrupole_coupling_size_MHz": 3.53, "highest_NQR_line_MHz": 1.78}, "Ir1": {"Vzz_1e21_V_per_m2": 8.38, "asymmetry": 0.15, "Vzz_axis": "at 51° to its shortest bond (to S)", "isotope": "191Ir", "quadrupole_coupling_size_MHz": 165, "highest_NQR_line_MHz": 83.0}, "Ir2": {"Vzz_1e21_V_per_m2": -11.6, "asymmetry": 0.49, "Vzz_axis": "along b", "isotope": "191Ir", "quadrupole_coupling_size_MHz": 228, "highest_NQR_line_MHz": 119}, "Ir3": {"Vzz_1e21_V_per_m2": 10.6, "asymmetry": 0.07, "Vzz_axis": "along a", "isotope": "191Ir", "quadrupole_coupling_size_MHz": 209, "highest_NQR_line_MHz": 104}, "Ir4": {"Vzz_1e21_V_per_m2": 6.83, "asymmetry": 0.63, "Vzz_axis": "at 50° to its shortest bond (to S)", "isotope": "191Ir", "quadrupole_coupling_size_MHz": 135, "highest_NQR_line_MHz": 71.7}, "S1": {"Vzz_1e21_V_per_m2": -1.52, "asymmetry": 0.98, "isotope": "33S", "quadrupole_coupling_size_MHz": 2.55, "highest_NQR_line_MHz": 1.46}, "S2": {"Vzz_1e21_V_per_m2": -3.03, "asymmetry": 0.41, "isotope": "33S", "quadrupole_coupling_size_MHz": 5.09, "highest_NQR_line_MHz": 2.62}, "S3": {"Vzz_1e21_V_per_m2": 10.4, "asymmetry": 0.1, "isotope": "33S", "quadrupole_coupling_size_MHz": 17.4, "highest_NQR_line_MHz": 8.7}, "S4": {"Vzz_1e21_V_per_m2": 10.9, "asymmetry": 0.04, "isotope": "33S", "quadrupole_coupling_size_MHz": 18.2, "highest_NQR_line_MHz": 9.11}, "S5": {"Vzz_1e21_V_per_m2": -5.26, "asymmetry": 0.26, "isotope": "33S", "quadrupole_coupling_size_MHz": 8.82, "highest_NQR_line_MHz": 4.46}, "S6": {"Vzz_1e21_V_per_m2": -5.15, "asymmetry": 0.25, "isotope": "33S", "quadrupole_coupling_size_MHz": 8.64, "highest_NQR_line_MHz": 4.37}, "S7": {"Vzz_1e21_V_per_m2": -10.7, "asymmetry": 0.37, "isotope": "33S", "quadrupole_coupling_size_MHz": 18.0, "highest_NQR_line_MHz": 9.2}, "S8": {"Vzz_1e21_V_per_m2": -10.9, "asymmetry": 0.24, "isotope": "33S", "quadrupole_coupling_size_MHz": 18.2, "highest_NQR_line_MHz": 9.2}}}, "structure": {"cell": {"a": 15.196, "b": 3.581, "c": 10.5, "beta": 124.98}, "sites": [["Na", "2a", 0, 0, 0], ["Ir", "2a", 0.0711, 0, 0.3938], ["Ir", "2a", 0.2855, 0, 0.111], ["Ir", "2a", 0.5965, 0, 0.7522], ["Ir", "2a", 0.8073, 0, 0.4762], ["S", "2a", 0.219, 0, 0.8399], ["S", "2a", 0.2607, 0, 0.5793], ["S", "2a", 0.3421, 0, 0.3666], ["S", "2a", 0.5352, 0, 0.4977], ["S", "2a", 0.6165, 0, 0.2875], ["S", "2a", 0.6591, 0, 0.0198], ["S", "2a", 0.9011, 0, 0.157], ["S", "2a", 0.9785, 0, 0.7114]], "relaxed_in": "r²SCAN", "starting_structure": "a guess, made by putting other elements into another crystal's structure, and relaxing or resizing it with learned potentials"}, "ground_state": {"method": "r²SCAN", "program": "dft", "energy_above_hull_meV_per_atom": 0, "magnetic_order": "none"}, "notes_on_the_results": {"notes": ["By Löwdin's projections in the DFT code, Ir1's d orbitals hold 7.80 electrons, and dxy + dx²−y² − (dxz + dyz)/2 − dz² is −0.04, with z along the axis of Vzz; Ir2's d orbitals hold 7.82 electrons, and dxy + dx²−y² − (dxz + dyz)/2 − dz² is −0.01, with z along the axis of Vzz; Ir3's d orbitals hold 7.79 electrons, and dxy + dx²−y² − (dxz + dyz)/2 − dz² is −0.02, with z along the axis of Vzz. These counts move charge from anions to cations, so they compare only between sites with like neighbours, and to about 0.03 electron. A positive imbalance makes Vzz more positive, but uneven p orbitals, which aren't counted, often outweigh it.", "The gradient at Ir1, Ir2, Ir3 and Ir4 is less sure than the known error says.", "At Na, S1, S2, S3, S4, S5, S6, S7 and S8, a coarser mesh of k-points may change the gradient by up to a quarter, or by 0.04 × 10²¹ V/m² where it is small.", "Where the asymmetry is near 1, Vzz's sign and axis say little.", "The remaining notes are on the crystal's structure and ground state.", "The ground state's Fermi level lies about 0.3 eV below a gap of about 1.0 eV, with 1 hole between them for every 13 atoms."]}, "run_times": {"this_property": ["r²SCAN single point with electric field gradients (13 atoms, 882 k-points): 4.1 min on 4 vCPUs (Intel Xeon).", "r²SCAN single point with electric field gradients on a coarser k-mesh as a check (13 atoms, 400 k-points): 58 s on 4 vCPUs (Intel Xeon).", "r²SCAN single point (13 atoms, 400 k-points): 26 s on 16 vCPUs (Intel Xeon).", "Together these used 27 vCPU-minutes."]}}